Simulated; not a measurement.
{"formula": "Fe3AsN", "space_group": "I4/mcm", "property": "magnetocrystalline anisotropy and orbital moments", "method": {"name": "r²SCAN with spin–orbit coupling, in the projected form, by second variation, summed by tetrahedra, without the spins' canting", "program": "dft", "known_error": "On 20 ferromagnetic metals in our tests, given their measured structures and orders, it had the measured easy direction for 16 and the anisotropy constant within a factor of two for 10, but another order can reverse its sign. r²SCAN has no unique form for spins that can tilt. On 60 random magnets with small cells, in the DFT code but with smearing, older PAW data and coarser k-meshes, the spin–orbit part in its multicollinear form, which we trust less, differed from the projected form's by a median of 21%, and had the other sign for 6."}, "notes": ["The anisotropy is for 0 K, and includes the dipolar energy. We haven't tested the orbital moments against measurements.", "The remaining notes are on the crystal's structure and ground state.", "r²SCAN can give a metal moments that are too large, or that the real one lacks, and can choose the wrong order."], "caution": "The crystal's structure or ground state is in some doubt; see the notes after the results.", "structure": {"cell": {"a": 5.417, "c": 8.115}, "sites": [["Fe", "4a", 0, 0, 0.25], ["Fe", "8h", 0.1771, 0.6771, 0], ["As", "4b", 0, 0.5, 0.25], ["N", "4c", 0, 0, 0]], "relaxed_in": "r²SCAN", "starting_structure": "a calculated one from the Alexandria database"}, "values": {"anisotropy_constant_MJ_per_m3": -0.48, "anisotropy_energy_meV_per_magnetic_atom": -0.059, "easy_plane_at_right_angles_to": "c", "direction_is_clear_of_the_k_point_error": true, "orbital_moments_μB": {"spins along c": {"Fe1": 0.082, "Fe2": 0.053, "N": 0.004}, "spins along a": {"Fe1": 0.047, "Fe2": 0.054, "N": 0.002}}}, "ground_state": {"method": "r²SCAN", "program": "dft", "energy_above_hull_meV_per_atom": 107, "magnetic_order": "antiferromagnetic"}, "notes_on_the_results": {"notes": ["In the calculated order, spins are parallel out to 2.82 Å, and opposed in half of the Fe1–Fe2 pairs at 2.85 Å and in all of the Fe1–Fe1 pairs at 3.83 Å. An element's sites are numbered as they come in the structure. The real crystal's pattern can be another.", "Spin–orbit coupling is added to the collinear state by second variation. In r²SCAN the spin moments within atomic spheres are Fe1 ±2.58; Fe2 ±2.78; N ±0.16 and ±0.06 μB.", "The spins lie in the plane at right angles to c. Along c they cost 0.059 meV per magnetic atom more, so K = −0.48 MJ/m³, to within about 0.02 from the k-points and how they are summed.", "In meV per magnetic atom, the energy along a less that along c is made of +0.034 from spin–orbit coupling in second variation with smearing, +0.004 from removing the smearing and −0.097 from the dipolar fields between the atoms (without a sample's shape). Half the change in each element's spin–orbit energy is Fe +0.052, As −0.020, N +0.001. That splits what two elements cause together equally between them, and would add up to the first part if second order were exact.", "Orbital moments are means over a site's atoms, projected on orthogonalised (Löwdin) atomic orbitals, in second variation, and positive where parallel to the atom's spin.", "The dipolar part is summed over the spin density of the run without spin–orbit coupling. It leaves out each atom's field on itself, taking an atom to be all the points that lie nearest to it. With touching spheres as the atoms, it would be −0.095 meV per magnetic atom, in place of −0.097.", "In its projected form, r²SCAN sees the spin density only along the direction that is being tested, so a tilt of the spins away from that direction has no exchange field. Symmetry lets the spins cant when they lie along some of these directions. The projected form leaves out the energy of that canting, which can exceed the whole anisotropy, and reverse its sign.", "The finest k-mesh has 1,960 points. The directions' energies are summed on it by tetrahedra, which have no smearing but converge more slowly with the k-mesh. The density, the spin and orbital moments and the elements' shares have a Gaussian smearing of 0.1 eV. The PAW data and the cutoff, of 561 eV, are the defaults of the DFT code.", "The remaining notes are on the crystal's structure and ground state.", "In its magnetic order, a distortion shifts atoms by up to 0.03 Å, which is averaged out in the structure that is given."]}, "run_times": {"this_property": ["r²SCAN single point (20 atoms, 245 k-points, spin-polarised): 38 s on 8 vCPUs (Intel Xeon).", "NumPy and SciPy, dipolar sum over the spin density: 10 s on 8 vCPUs (Intel Xeon).", "r²SCAN single point with force-theorem magnetic anisotropy, continued from the converged state (20 atoms, 245 k-points, 1,960-point k-mesh for the non-self-consistent bands, spin-polarised): 21 min on 8 vCPUs (Intel Xeon).", "Together these used 2.9 vCPU-hours."]}}